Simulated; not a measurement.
{"formula": "Ti3CO3", "space_group": "P2_1/m", "property": "electric field gradients and quadrupole couplings", "method": {"name": "r²SCAN", "program": "dft", "known_error": "In our tests on 74 crystals, 83 quadrupole couplings of various elements lay typically 10% from the measured ones, and within 25% four times in five, though small ones can be far off."}, "notes": ["The gradients are for atoms at rest. Vzz is the tensor's principal value of largest size. A coupling is the size of eQVzz/h, for the isotope's tabulated quadrupole moment Q (Stone, IAEA, INDC(NDS)-0833, 2021). A site's number counts its element's sites in the structure's order."], "caution": "Some of these results are doubtful; see the notes after them.", "values": {"sites": {"Ti1": {"Vzz_1e21_V_per_m2": -1.16, "asymmetry": 0.84, "Vzz_axis": "at 13° to its shortest bond (to O)", "isotope": "49Ti", "quadrupole_coupling_size_MHz": 6.96, "highest_NQR_line_MHz": 1.38}, "Ti2": {"Vzz_1e21_V_per_m2": 2.81, "asymmetry": 0.34, "Vzz_axis": "at 55° to its shortest bond (to O)", "isotope": "49Ti", "quadrupole_coupling_size_MHz": 16.8, "highest_NQR_line_MHz": 3.55}, "Ti3": {"Vzz_1e21_V_per_m2": -1.71, "asymmetry": 0.86, "Vzz_axis": "along b", "isotope": "49Ti", "quadrupole_coupling_size_MHz": 10.2, "highest_NQR_line_MHz": 2.01}, "C": {"Vzz_1e21_V_per_m2": 0.25, "asymmetry": 0.76}, "O1": {"Vzz_1e21_V_per_m2": -1.37, "asymmetry": 0.75, "isotope": "17O", "quadrupole_coupling_size_MHz": 0.849, "highest_NQR_line_MHz": 0.234}, "O2": {"Vzz_1e21_V_per_m2": -2.42, "asymmetry": 0.31, "isotope": "17O", "quadrupole_coupling_size_MHz": 1.5, "highest_NQR_line_MHz": 0.441}, "O3": {"Vzz_1e21_V_per_m2": 0.59, "asymmetry": 0.17, "isotope": "17O", "quadrupole_coupling_size_MHz": 0.365, "highest_NQR_line_MHz": 0.109}}}, "structure": {"cell": {"a": 6.021, "b": 2.992, "c": 8.279, "beta": 92.73}, "sites": [["Ti", "2e", 0.1121, 0.25, 0.3712], ["Ti", "2e", 0.1536, 0.25, 0.8836], ["Ti", "2e", 0.6291, 0.25, 0.3616], ["C", "2e", 0.1333, 0.25, 0.632], ["O", "2e", 0.0859, 0.25, 0.1227], ["O", "2e", 0.6256, 0.25, 0.618], ["O", "2e", 0.6421, 0.25, 0.1231]], "relaxed_in": "r²SCAN", "starting_structure": "a calculated one from the Alexandria database"}, "ground_state": {"method": "r²SCAN", "program": "dft", "energy_above_hull_meV_per_atom": 27, "magnetic_order": "none"}, "notes_on_the_results": {"notes": ["At C, O1, O2 and O3, a coarser mesh of k-points may change the gradient by up to a quarter, or by 0.04 × 10²¹ V/m² where it is small.", "Where the asymmetry is near 1, Vzz's sign and axis say little."]}, "run_times": {"this_property": ["r²SCAN single point with electric field gradients, 2 runs (14 atoms): 10 s (576 k-points) and 17 s (1,296 k-points) on 16 vCPUs (AMD EPYC)."]}}